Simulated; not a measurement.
{"formula": "LaCuGa2", "space_group": "Cmmm", "property": "relaxed structure and formation energy", "method": {"name": "r²SCAN", "program": "dft", "known_error": "On alloys and other crystals with few anions or none in our tests, it missed measured formation enthalpies by 0.05 eV per atom and volumes by 1.5% on average. Its competing phases and elements may have used any of our builds. Put on one zero, their energies agreed within 0.13 meV per atom in nine of ten, but about one magnetic run in fifty ended in another state."}, "notes": ["A learned potential took the relaxation's first steps, and DFT finished it. No distortion of lower symmetry was looked for, except any that an order of spins or orbitals brings, so the crystal may be unstable against one.", "The hull is built from a list of measured and predicted phases of these elements, in the same method. Most of those were relaxed by a learned potential and then loosely by DFT, which in a few left the potential's cell as it was.", "In our tests the cohesive energies of 22 transition metals missed by 0.4 eV per atom on average, and a compound carries its elements' errors in proportion.", "The states at the Fermi level are averaged over about 0.1 eV.", "A label such as Ga1 counts that element's sites, in the structure's order.", "The formation energy is relative to double hcp La, fcc Cu and α-Ga.", "Our list of phases has no other structure of this formula, so none was compared."], "values": {"formation_energy_eV_per_atom": -0.575, "energy_above_hull_meV_per_atom": 40, "cohesive_energy_eV_per_atom": 3.95, "band_gap_eV": 0.0, "states_at_fermi_level_per_eV_per_atom": 0.65, "unenhanced_sommerfeld_coefficient_mJ_per_K2_per_mol_of_atoms": 1.52, "density_g_per_cm3": 6.96, "volume_Å3_per_atom": 20.39, "magnetic_order": "none", "dimensions_of_bonding": 3, "is_polar": false, "nearest_neighbours_Å": {"Cu–Ga": 2.45, "La–Cu": 3.26}, "neighbours": {"La": "4 Cu at 3.26 Å and 10 Ga at 3.28 to 3.35 Å", "Cu": "5 Ga (1 at 2.45, 2 at 2.52 and 2 at 2.53 Å), 1 Cu at 2.66 Å and 4 La at 3.26 Å", "Ga1": "4 Cu at 2.53 Å, 4 Ga at 3.03 Å and 4 La at 3.31 Å", "Ga2": "4 Cu at 2.52 Å, 4 Ga at 3.03 Å and 4 La at 3.32 Å", "Ga3": "1 Cu at 2.45 Å, 2 Ga at 2.51 Å and 6 La (4 at 3.28 and 2 at 3.35 Å)"}, "lowest_mixture_of_other_formulas": [{"formula": "LaGa2", "space_group": "P6/mmm", "share_of_atoms": 0.75, "formation_energy_eV_per_atom": -0.819, "structure_is_from": "the Materials Project"}, {"formula": "Cu", "share_of_atoms": 0.25}], "energy_above_that_mixture_meV_per_atom": 40}, "structure": {"cell": {"a": 4.274, "b": 17.741, "c": 4.303}, "sites": [["La", "4i", 0, 0.3573, 0], ["Cu", "4j", 0, 0.0749, 0.5], ["Ga", "2a", 0, 0, 0], ["Ga", "2c", 0.5, 0, 0.5], ["Ga", "4j", 0, 0.2129, 0.5]], "relaxed_in": "r²SCAN", "before_relaxation": {"source": "a calculated one from the Open Quantum Materials Database", "space_group": "Cmmm", "cell": {"a": 4.311, "b": 17.848, "c": 4.289}, "sites": [["La", "4i", 0, 0.3576, 0], ["Cu", "4j", 0, 0.0757, 0.5], ["Ga", "2a", 0, 0, 0], ["Ga", "2c", 0.5, 0, 0.5], ["Ga", "4j", 0, 0.213, 0.5]]}}, "notes_on_the_results": {"notes": ["The relaxed crystal is itself among the listed phases, one from OQMD.", "No lower state came from starting with parallel or opposed spins."]}, "run_times": {"relaxation_and_ground_state": ["The learned potential PET-MAD, first guess at the structure, which DFT may not use (8 atoms): 13 s on 4 vCPUs (AMD EPYC).", "r²SCAN single point, 10 runs (8 atoms): from 9 s (200 k-points, light settings) to 26 s (216 k-points, spin-polarised, light settings) on 4 vCPUs (AMD EPYC), summing to 2.7 min.", "r²SCAN single point, 4 runs (16 atoms, spin-polarised, light settings): from 14 s (100 k-points) to 21 s (144 k-points) on 16 vCPUs (AMD EPYC), summing to 67 s.", "r²SCAN relaxation, 2 runs (8 atoms): 11 s (280 k-points, 6 steps) and 15 s (540 k-points, 5 steps) on 16 vCPUs (AMD EPYC).", "r²SCAN single point with band energies (8 atoms, 270 k-points, bands at 238 k-points): 7 s on 16 vCPUs (AMD EPYC).", "Together these used 38 vCPU-minutes."]}}